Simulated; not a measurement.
{"formula": "SnNbSe2", "space_group": "P6_3/mmc", "property": "optical response and colour of a metal", "method": {"name": "r²SCAN", "program": "dft", "known_error": "In our tests on 21 metals, its reflectance near 633 nm missed the measured one by 4 percentage points in the median, but by 19 to 28 in copper, TiN and AuAl₂, and in an earlier test by 38 in VN."}, "notes": ["The spectrum is that of independent particles, without local fields or spin–orbit coupling. The free electrons' damping isn't calculated, but taken as 0.1 eV. The transitions between bands are smeared by 0.1 eV, and their lifetimes, which would smooth peaks and dips, are left out.", "A reflectance is a flat surface's at normal incidence, and the colour is that of its mirror reflection in daylight. They and ε are means over polarisations. The film is free-standing and has that mean ε, and the sunlight is AM1.5G. The sphere is far smaller than the wavelength, and a value for a range is a mean over photon energy. The dip is the lowest clear local minimum from 390 to 750 nm, and its place is only rough.", "The lowest plasmon is taken as the first energy at which ε₁ rises through zero with an ε₂ under 2, or under 5 if that zero is sharp. The strongest peak of energy loss can lie far higher. Over 8 eV ε₁ often grazes zero, so the plasmon can be many eV wide, and another zero could have counted. Its energy hasn't been tested against measurement."], "values": {"unscreened_plasma_energy_of_free_electrons_eV": 3.91, "least_unscreened_plasma_energy_over_polarisations_eV": 2.03, "polarisation_of_plasmon_and_onset": "across c", "lowest_plasmon_eV": 19.03, "interband_onset_eV": null, "reflectance_percent": {"450 nm": 42, "550 nm": 39, "633 nm": 44, "650 nm": 45}, "permittivity_at_633_nm": {"ε1": 2.2, "ε2": 11}, "dip_in_reflectance": {"wavelength_nm": 530, "reflectance_percent": 39}, "interband_ε2": {"0.5 eV": 39, "0.75 eV": 13, "1 eV": 11, "1.25 eV": 8.5, "1.5 eV": 11, "2 eV": 10, "3 eV": 12, "5 eV": 11}, "colour_CIELAB": {"L*": 70, "a*": 4, "b*": -3, "C*": 5}, "sunlight_absorbed_by_an_opaque_piece_percent": 51, "daylight_through_a_10_nm_film_percent": 40, "width_of_hyperbolic_range_eV": 0.44, "absorption_of_a_small_sphere_in_water_um2_per_um3": {"400 to 700 nm": 15, "700 to 1350 nm": 6.8}, "mean_interband_ε2_from_800_to_2500_nm": 13}, "structure": {"cell": {"a": 3.455, "c": 18.344}, "sites": [["Sn", "2a", 0, 0, 0], ["Nb", "2c", "1/3", "2/3", 0.25], ["Se", "4e", 0, 0, 0.1597]], "relaxed_in": "r²SCAN", "starting_structure": "a calculated one from the Alexandria database"}, "ground_state": {"method": "r²SCAN", "program": "dft", "energy_above_hull_meV_per_atom": 23, "magnetic_order": "none"}, "notes_on_the_results": {"notes": ["The free electrons' plasma energy is 3.91 eV (4.6 across c and 2.0 along c). The plasmon is given for light polarised across c, where the crystal conducts best. That polarisation's ε₁ first rises through zero at 1.47 eV, but with an ε₂ of 13 that is too damped to count as a plasmon. The lowest zero that is sharp, or has little loss, is the plasmon at 19.03 eV.", "Up to 8 eV, the mean ε₂ of the transitions between bands has local peaks of 16 at 1.7 eV, 13 at 2.8 eV and 16 at 4.3 eV. For light polarised across c, the ε₂ of the transitions between bands is already over 1 at 0.3 eV, the lowest energy that is looked at, so no onset is given. A clear window, in which it stays under 1 just above the plasmon, is looked for only where the plasmon lies under 5 eV.", "At 633 nm, by axis, ε is −1.6 + 12i across c and 9.7 + 9.5i along c. Depending on the polarisation, it reflects 48% across c and 36% along c, a contrast of 12 points.", "Between 0.5 and 5 eV, a small sphere of it in water absorbs with its most prominent peak at 3.44 eV, where its cross-section for each volume is 40 μm² per μm³ and ε is −1.2 + 5.9i for the polarisation that absorbs most. By 5 eV that cross-section has risen further, to 52. The sphere's plasmon needs ε₁ near −3.5 and a small ε₂.", "From 0.62 eV to 1.06 eV the crystal is hyperbolic: ε₁ is negative for one polarisation and positive for another, and in both larger in size than ε₂. The loss matters least at 0.79 eV, where ε is −32 + 22i across c and 9.9 + 6.7i along c. Its lower end is set by the positive ε₁, and just beyond it ε is 7.5 + 7.6i along c. Its upper end is set by the negative ε₁, and just beyond it ε is −15 + 15i across c."]}, "run_times": {"this_property": ["r²SCAN single point with independent-particle optics (8 atoms, 507 k-points, 124 bands, k·p interpolation between the k-points): 71 s on 4 vCPUs (AMD EPYC)."]}}